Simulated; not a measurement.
{"formula": "SrBePF", "space_group": "P4/nmm", "property": "Bader charges", "method": {"name": "r²SCAN, with Bader's analysis of the density", "program": "our DFT code", "known_error": "In our tests on over 100 crystals, our DFT code's and VASP's mean charges of an element differed by 0.01 e in the median, and by about 0.3 e at most, in perchlorates, where our DFT code's match a calculation with all the electrons."}, "notes": ["A Bader charge is not an oxidation state: in a salt it's usually smaller, and in an alloy it also counts how the atoms share the space.", "Our own script averages the atoms' charges, and gives any maximum of the density on a bond between two like atoms of a non-metal or metalloid to those atoms.", "The remaining notes are on the crystal's structure and ground state.", "The gap in r²SCAN is typically 20 to 30% too narrow, by our tests."], "structure": {"origin_choice": 2, "cell": {"a": 3.83, "c": 8.908}, "sites": [["Sr", "2c", 0.25, 0.25, 0.3311], ["Be", "2a", 0.75, 0.25, 0], ["P", "2c", 0.25, 0.25, 0.8624], ["F", "2b", 0.75, 0.25, 0.5]], "relaxed_in": "r²SCAN", "starting_structure": "a calculated one, made by putting other elements into a structure from the Materials Project or the Crystallography Open Database and relaxing it with the learned potential PET-OMat"}, "values": {"mean_charges_e": {"Sr": 1.6, "Be": 1.61, "P": -2.35, "F": -0.85}, "mean_basin_volumes_Å3": {"Sr": 16.7, "Be": 2.5, "P": 32.9, "F": 13.3}}, "ground_state": {"method": "r²SCAN", "program": "our DFT code", "energy_above_hull_meV_per_atom": 0, "magnetic_order": "none"}, "run_times": {"this_property": ["Our DFT code, r²SCAN single point with Bader charges (8 atoms, 294 k-points): 11 s on 4 vCPUs (Intel Xeon)."]}}